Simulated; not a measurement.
{"formula": "Y8Pt3PTe4", "space_group": "R-3m", "property": "orbital make-up of the electronic states", "method": {"name": "r²SCAN+rVV10, with Löwdin's projections of the states", "program": "our DFT code", "known_error": "In our tests on 61 crystals, our DFT code and VASP agreed within 0.05 eV on a centre and 1 point on a share nine times in ten, but another choice of orbitals often changes a share by 10 to 60% of itself, and typically moves a centre by 0.1 eV, or by 0.3 for an early metal's d and 0.7 for a metal's p."}, "notes": ["Our DFT code projects the states on free atoms' orbitals, made orthogonal by Löwdin's method, and our own script averages over energy, so counts and shares are approximate.", "A shell's centre is the mean energy of the middle 80% of its filled states, over all its element's atoms, and its marks are the means around their 10% and 90% points. Its count includes its share of the bonds, so a formally empty shell has one too.", "Energies are from the Fermi level, and states are counted down to −12 eV, or −17 for Y 4d, P 3p, Te 5s and Te 5p. A shell may have gaps between its marks, so its centre is a mean and needn't be a level. Weight in a distant band can pull a mark far out, and the centre too.", "Densities of states are of both spins, and are converged to about 5%, except beside narrow peaks and in dips. Those at the Fermi level are averaged over about 0.1 eV, so beside a steep edge they take in its tail.", "The rest of the states lies in shells that aren't named, such as most elements' outer s, or in no orbital, as between the atoms. Most metals' empty p shells aren't projected on, so their neighbours' counts and shares take in part of that weight.", "The d shell of Y is wide enough to take in part of the neighbours' states, so its weight in the filled states and at the Fermi level can be too high.", "These states are calculated without spin–orbit coupling, which would split Pt 5d and Te 5p."], "structure": {"cell": {"a": 8.296, "c": 21.421}, "sites": [["Y", "6c", 0, 0, 0.2368], ["Y", "18h", 0.1672, 0.8328, 0.5712], ["Pt", "9d", 0.5, 0, 0.5], ["P", "3b", 0, 0, 0.5], ["Te", "3a", 0, 0, 0], ["Te", "9e", 0.5, 0, 0]], "relaxed_in": "r²SCAN+rVV10", "starting_structure": "a calculated one from the Alexandria database"}, "values": {"filled_shells": {"Y 4d": {"electrons_per_atom": 2.0, "centre_eV": -2.95, "lower_mark_eV": null, "upper_mark_eV": -0.2}, "Pt 5d": {"electrons_per_atom": 9.0, "centre_eV": -3.74, "lower_mark_eV": -4.3, "upper_mark_eV": -3.0}, "P 3p": {"electrons_per_atom": 4.1, "centre_eV": -3.02, "lower_mark_eV": -4.4, "upper_mark_eV": -2.3}, "Te 5s": {"electrons_per_atom": 1.7, "centre_eV": -12.05, "lower_mark_eV": -12.4, "upper_mark_eV": -11.1}, "Te 5p": {"electrons_per_atom": 4.6, "centre_eV": -3.62, "lower_mark_eV": -5.0, "upper_mark_eV": -2.3}}, "states_at_the_fermi_level_per_eV_per_atom": 0.73, "mean_states_per_eV_per_atom_in_ranges_from_the_fermi_level": {"−1.5 to 0 eV": 0.29, "−0.3 to 0 eV": 0.59, "0 to 0.3 eV": 0.69, "0 to 1.5 eV": 0.57}, "shares_at_the_fermi_level_percent": {"Y 4d": 71, "Te 5p": 4, "Pt 5d": 3, "P 3p": 1, "the rest": 20}, "states_at_the_fermi_level_per_eV_per_atom_of_its_element": {"Y 4d": 1.05, "Pt 5d": 0.12, "P 3p": 0.14, "Te 5s": 0.013, "Te 5p": 0.12}}, "ground_state": {"method": "r²SCAN+rVV10", "program": "our DFT code", "energy_above_hull_meV_per_atom": 84, "magnetic_order": "none"}, "notes_on_the_results": {"notes": ["Part of Y 4d lies far down, among the s bands, which pull its lower mark down to −6.7 eV, so that isn't given as a value.", "Within 1.5 eV of the Fermi level the density of states, per eV and atom and averaged over about 0.1 eV, is highest (0.81) at +0.35 eV. It stays above half of that from −0.42 to +0.78 eV. Within 1.5 eV of the Fermi level it is lowest (0.010) at the lower end of that range."]}, "run_times": {"this_property": ["Our DFT code, r²SCAN+rVV10 single point with density of states (16 atoms, 5×5×5 k-mesh, 10×10×10 k-mesh for the density of states): 1.7 min on 16 vCPUs (Intel Xeon)."]}}